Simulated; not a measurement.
{"formula": "CsRb2PtO4", "space_group": "Immm", "property": "magnetic ground state among collinear orders", "method": {"name": "r²SCAN", "program": "dft", "known_error": "On insulators without a U in our tests, it told rightly whether a magnet has a net moment or is an antiferromagnet in 124 of 135, missed measured ordered moments by 0.4 μB on average, and gave an order to 9 of 22 that really have none. Its competing phases and elements may have used any of our builds. Put on one zero, their energies agreed within 0.13 meV per atom in nine of ten, but about one magnetic run in fifty ended in another state."}, "notes": ["The moments are spins alone, and a site's is that within a sphere whose radius is about 0.4 of its atom's shortest bond.", "The values with spin–orbit coupling rest on a further run, with no atom moved and the spins started along c. All the others leave it out.", "With spin–orbit coupling a gap in r²SCAN is usually too narrow, so it needn't be nearer the real one than the gap without.", "The magnetic orders were compared without spin–orbit coupling, which is strong on Pt, and can change which is lowest."], "caution": "Some of these results are doubtful; see the notes after them.", "structure": {"cell": {"a": 4.206, "b": 6.573, "c": 12.469}, "sites": [["Cs", "2a", 0, 0, 0], ["Rb", "4j", 0.5, 0, 0.2734], ["Pt", "2c", 0.5, 0.5, 0], ["O", "8l", 0, 0.2023, 0.3925]], "relaxed_in": "r²SCAN", "starting_structure": "a calculated one from the Alexandria database"}, "values": {"magnetic_order": "antiferromagnetic", "kind_of_order_is_decided_in_this_method": true, "net_moment_μB_per_formula_unit": 0.0, "site_moments_μB": {"Pt": [0.86, -0.86], "O": [0.39, -0.39]}, "with_spin_orbit": {"sizes_of_spin_moments_μB": {"Pt": 0.83, "O": 0.38}}, "without_it_on_the_same_k_points": {"sizes_of_spin_moments_μB": {"Pt": 0.86, "O": 0.39}}, "list_of_orders": [{"order": "the ground state's order (spins opposed in all of the Pt–Pt pairs at 4.21 Å, none at 6.57 Å and half at 7.35 Å)", "energy_meV_per_magnetic_atom": -8.8}, {"order": "spins opposed in all of the Pt–Pt pairs at 4.21 Å, all at 6.57 Å and half at 7.35 Å", "energy_meV_per_magnetic_atom": -7.5}, {"order": "spins opposed in none of the Pt–Pt pairs at 4.21 Å, all at 6.57 Å and half at 7.35 Å", "energy_meV_per_magnetic_atom": -1.7}, {"order": "parallel spins", "energy_meV_per_magnetic_atom": 0}]}, "ground_state": {"method": "r²SCAN", "program": "dft", "energy_above_hull_meV_per_atom": 0}, "notes_on_the_results": {"notes": ["By their coarse meshes of k-points, the list's energies can be several meV off.", "Spins are opposed in all of the Pt–Pt pairs at 4.21 Å. The spins form alternating (101) layers, 4.0 Å apart.", "This is the lowest state found from six collinear starts. The list's distances and energies, per Pt, are from rougher runs with fewer k-points, on the structure relaxed from parallel spins. With the full k-points, and relaxed only where that promised a gain, this state lies 8.8 meV per Pt below parallel spins. Relaxing this order promised next to no gain, so its structure is the one to which the parallel start relaxed. The list leaves out further states, from +1.0 up.", "Without a U, the gap in r²SCAN of a compound with moments on an open d shell can be several times too narrow."]}}